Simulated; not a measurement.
{"material": "amorphous Si₅₉Mg₂₈Zr₈Y₅ oxynitride with 15% N", "family": "silicate glasses and oxynitrides", "design": {"base": "Si", "second": "Zr", "second_percent": 8, "third": "Mg", "third_percent": 28, "fourth": "Y", "fourth_percent": 5, "nitrogen": 15}, "nominal_atomic_percent": {"Mg": 10.87, "N": 9.18, "O": 52.01, "Si": 22.9, "Y": 1.94, "Zr": 3.1}, "method": "One cell of this glass, which learned potentials quenched from the melt and DFT then relaxed. One cell's values scatter about the glass's. Springs kept the hot anions from pairing. So fast a quench leaves more disorder than a real glass has, and the composition may really crystallise or unmix. VASP then calculated the cells in r²SCAN+rVV10 at one k-point, without spin. A cell counts as relaxed if no force is over 0.15 eV/Å. A learned potential proposes how the ions follow a strain or a field, and directions in which it slides are pinned. That can leave one cell's modulus a fifth too high. The moduli are Voigt's averages, an upper bound. Neighbours are counted within 1.32 times the cation's usual distance to its three nearest anions, and their means are over the cations. The mean bond length averages each kind of bond's median. The formation energy is from the elements' crystals and molecules, whose runs had their own cutoff and k-meshes, with no correction. The electrons' responses are plain r²SCAN's. The spectrum is of independent electrons on a finer mesh, with the empty bands raised by HSE06's shift. Tauc's line is fitted where α is 30,000 to 200,000 per cm, and no gap is given where it ends well below the cells' lowest transitions. The index is at 633 nm, from ε∞ in a finite field, with that spectrum's dispersion.", "check_against_measurements": {"summary": "Against measurements on dense films and bulk glasses of oxides and oxynitrides, this method's mean error, and its root-mean-square error in a change, were: density 1% low and 5% (45 cases); Young's modulus 18% low and 21% (29 cases); index 1% high and 3% (34 cases); dielectric constant κ 3% low and 37% (76 cases); Tauc gap 13% low and 23% (31 cases, and 1 with no value). Over amorphous materials of all sorts, they were 1% high and 2% for 50 bond lengths, and 1% high and 13% for 53 coordination numbers. No formation energy or thermal conductivity was compared.", "properties": {"density": {"bar": "met", "least_change_taken_as_resolved": "12%"}, "Young's modulus": {"bar": "missed, with an error in a change of 21% (23% among films), against a bar of 11% and 64% for predicting no change", "least_change_taken_as_resolved": "26%"}, "refractive index": {"bar": "missed, with an error in a change of 4.1% among films, against a bar of 3.5% and 19% for predicting no change", "least_change_taken_as_resolved": "7%"}, "dielectric constant κ": {"bar": "missed, with an error in a change of 37% (45% among films), against a bar of 15% and 90% for predicting no change", "least_change_taken_as_resolved": "45%"}, "Tauc gap": {"bar": "missed, with an error in a change of 23%, against a bar of 9% and 39% for predicting no change", "least_change_taken_as_resolved": "26%"}, "mean bond length": {"bar": "missed, with an error in a change of 2.7% among films, against a bar of 2% and 22% for predicting no change", "least_change_taken_as_resolved": "4%"}, "mean coordination number": {"bar": "missed, with an error in a change of 13% (15% among films), against a bar of 10% and 69% for predicting no change", "least_change_taken_as_resolved": "17%"}}}, "atoms_in_the_cell": {"Mg": 11, "N": 9, "O": 52, "Si": 22, "Y": 3, "Zr": 3}, "density_g_per_cm3": 3.187, "youngs_modulus_gpa": 109.816, "mean_coordination": 4.59, "mean_bond_length_angstrom": 1.89, "formation_energy_ev_per_atom": -2.804, "bulk_modulus_gpa": 79.113, "shear_modulus_gpa": 43.281, "failures": [], "structure_from_the_learned_potential": {"cubic_cell_side_angstrom": 10.762, "positions_angstrom": {"Mg": [[2.578, 0.343, 2.472], [2.929, 1.028, 9.72], [10.306, 7.371, 9.938], [1.569, 8.926, 4.896], [6.75, 9.546, 4.424], [7.372, 6.484, 5.034], [10.701, 3.968, 6.354], [6.878, 0.545, 6.732], [4.401, 7.888, 9.782], [9.235, 8.536, 6.946], [9.589, 5.115, 4.159]], "N": [[3.607, 6.611, 3.364], [4.817, 1.951, 9.067], [1.475, 3.916, 1.968], [4.312, 6.078, 5.739], [9.802, 5.103, 2.033], [7.363, 5.799, 1.44], [3.178, 7.969, 0.838], [3.75, 4.296, 7.942], [7.623, 2.633, 9.853]], "O": [[2.14, 2.92, 10.173], [0.979, 8.715, 10.068], [5.718, 6.167, 8.036], [2.592, 10.651, 6.017], [6.037, 7.718, 4.343], [6.906, 0.343, 8.758], [10.634, 7.5, 7.932], [10.647, 3.491, 4.355], [7.484, 2.001, 5.679], [8.819, 3.689, 7.388], [3.323, 9.505, 9.387], [8.665, 0.162, 1.5], [9.249, 4.453, 10.08], [9.91, 0.912, 6.742], [10.621, 9.476, 5.68], [10.393, 5.863, 5.74], [1.308, 0.439, 8.476], [6.157, 0.926, 0.528], [8.917, 7.551, 0.809], [1.553, 1.66, 3.603], [4.256, 2.139, 6.381], [1.152, 6.669, 2.309], [1.712, 7.504, 6.243], [2.021, 9.049, 3.031], [8.866, 9.299, 8.711], [2.578, 4.081, 4.885], [10.252, 2.301, 8.922], [7.816, 4.611, 5.159], [5.522, 10.348, 5.798], [1.138, 2.454, 6.829], [10.293, 2.13, 2.034], [3.931, 0.696, 4.007], [1.001, 5.161, 7.701], [7.173, 9.407, 0.065], [7.831, 2.368, 2.59], [7.801, 7.225, 6.769], [8.688, 6.933, 3.629], [6.302, 8.599, 8.529], [7.932, 6.755, 9.395], [3.276, 6.741, 8.487], [9.485, 0.579, 4.006], [6.224, 3.615, 7.24], [3.738, 8.797, 4.962], [5.809, 7.166, 0.083], [6.426, 10.355, 2.684], [0.815, 5.745, 10.643], [3.553, 2.17, 1.626], [4.822, 4.251, 3.542], [2.321, 10.718, 0.606], [8.142, 9.973, 5.802], [3.437, 4.744, 0.406], [6.016, 3.638, 1.175]], "Si": [[7.399, 6.959, 0.177], [0.59, 6.506, 6.842], [9.049, 1.284, 2.613], [6.296, 1.617, 9.759], [2.487, 7.632, 2.33], [7.534, 3.471, 6.275], [2.711, 3.34, 0.917], [2.368, 9.214, 0.011], [4.776, 2.969, 7.716], [4.232, 5.828, 7.454], [4.03, 10.398, 5.261], [7.417, 9.627, 9.213], [4.488, 7.407, 4.647], [7.105, 10.538, 1.251], [0.27, 1.444, 7.811], [0.63, 5.352, 1.474], [3.719, 5.095, 4.392], [6.968, 7.136, 8.115], [8.802, 6.458, 2.104], [8.939, 3.279, 9.027], [0.601, 2.879, 3.039], [9.572, 10.703, 5.483]], "Y": [[5.513, 2.198, 2.689], [5.065, 5.597, 1.591], [1.663, 9.082, 7.974]], "Zr": [[8.02, 3.804, 0.931], [2.54, 2.122, 5.401], [2.247, 4.836, 9.303]]}}, "structure_relaxed_by_dft": {"cubic_cell_side_angstrom": 10.749, "positions_angstrom": {"Mg": [[2.585, 0.341, 2.465], [2.929, 1.014, 9.709], [10.289, 7.394, 9.916], [1.559, 8.904, 4.877], [6.743, 9.518, 4.428], [7.363, 6.476, 5.028], [10.693, 3.961, 6.338], [6.862, 0.54, 6.732], [4.402, 7.887, 9.759], [9.236, 8.528, 6.941], [9.566, 5.1, 4.151]], "N": [[3.584, 6.601, 3.361], [4.806, 1.936, 9.051], [1.475, 3.911, 1.965], [4.298, 6.063, 5.728], [9.79, 5.102, 2.036], [7.359, 5.813, 1.439], [3.195, 7.97, 0.836], [3.74, 4.295, 7.938], [7.6, 2.655, 9.857]], "O": [[2.14, 2.914, 10.155], [1.0, 8.696, 10.037], [5.701, 6.179, 8.017], [2.591, 10.641, 6.025], [6.024, 7.699, 4.329], [6.923, 0.357, 8.756], [10.632, 7.493, 7.917], [10.621, 3.472, 4.35], [7.476, 1.988, 5.673], [8.81, 3.68, 7.377], [3.341, 9.511, 9.379], [8.646, 0.151, 1.5], [9.249, 4.461, 10.07], [9.898, 0.913, 6.743], [10.618, 9.466, 5.681], [10.37, 5.852, 5.727], [1.31, 0.425, 8.471], [6.15, 0.922, 0.532], [8.917, 7.557, 0.803], [1.558, 1.652, 3.596], [4.257, 2.145, 6.364], [1.15, 6.675, 2.303], [1.717, 7.485, 6.218], [2.03, 9.051, 3.021], [8.87, 9.278, 8.717], [2.535, 4.084, 4.885], [10.233, 2.29, 8.927], [7.799, 4.605, 5.15], [5.517, 10.323, 5.804], [1.141, 2.454, 6.838], [10.285, 2.124, 2.022], [3.933, 0.693, 4.005], [0.999, 5.147, 7.682], [7.15, 9.38, 0.068], [7.824, 2.357, 2.595], [7.799, 7.225, 6.751], [8.674, 6.938, 3.626], [6.3, 8.605, 8.509], [7.922, 6.749, 9.376], [3.26, 6.749, 8.471], [9.488, 0.574, 3.999], [6.215, 3.62, 7.235], [3.726, 8.783, 4.96], [5.795, 7.143, 0.066], [6.407, 10.326, 2.693], [0.814, 5.749, 10.633], [3.555, 2.158, 1.619], [4.791, 4.232, 3.543], [2.313, 10.71, 0.606], [8.136, 9.959, 5.804], [3.44, 4.736, 0.413], [6.022, 3.645, 1.185]], "Si": [[7.391, 6.962, 0.172], [0.588, 6.492, 6.825], [9.042, 1.275, 2.607], [6.285, 1.623, 9.753], [2.49, 7.631, 2.32], [7.524, 3.463, 6.27], [2.711, 3.332, 0.917], [2.373, 9.206, 0.012], [4.766, 2.971, 7.711], [4.216, 5.824, 7.44], [4.026, 10.382, 5.26], [7.417, 9.622, 9.209], [4.473, 7.391, 4.639], [7.082, 10.514, 1.256], [0.273, 1.439, 7.816], [0.63, 5.352, 1.477], [3.689, 5.086, 4.389], [6.96, 7.135, 8.096], [8.798, 6.466, 2.099], [8.925, 3.279, 9.021], [0.606, 2.871, 3.035], [9.564, 10.693, 5.482]], "Y": [[5.504, 2.198, 2.692], [5.065, 5.593, 1.599], [1.704, 9.062, 7.947]], "Zr": [[8.032, 3.805, 0.935], [2.536, 2.117, 5.4], [2.229, 4.829, 9.299]]}}, "run_times": ["melt and quench on the learned potential PET-MAD-S 1.6 (with VASP's single points, to correct its pressure), 6 runs (98 to 103 atoms): 5,332 to 7,628 s each on 4 vCPUs (AMD EPYC).", "r²SCAN+rVV10 relaxation in VASP, 6 runs (98 to 103 atoms): 215 to 417 s each on 16 vCPUs (AMD EPYC, Intel Xeon).", "r²SCAN response to a field in VASP, 4 runs (98 to 103 atoms): 1,210 to 3,210 s each on 16 vCPUs (AMD EPYC).", "r²SCAN+rVV10 force constants in VASP, 4 runs (98 to 103 atoms): 590 to 845 s each on 16 vCPUs (AMD EPYC, Intel Xeon).", "r²SCAN+rVV10 elastic constants in VASP, 6 runs (98 to 103 atoms): 575 to 919 s each on 16 vCPUs (AMD EPYC).", "HSE06 levels in VASP, 4 runs (98 to 103 atoms): 138 to 274 s each on 16 vCPUs (AMD EPYC, Intel Xeon).", "r²SCAN optical spectrum in VASP, 4 runs (98 to 103 atoms): 423 to 768 s each on 16 vCPUs (AMD EPYC, Intel Xeon).", "r²SCAN response to a field in VASP (again, by damped steps, as the Born charges had missed their sum rule) (103 atoms): 2,759 s on 16 vCPUs (AMD EPYC)."]}